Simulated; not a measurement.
{"formula": "KCeCl5", "space_group": "C2/c", "property": "band gap", "method": {"name": "HSE06, without phonons or spin–orbit coupling, but for the values that name the coupling", "program": "dft", "known_error": "In our three tests on gaps that end in an empty f level, HSE06 without spin–orbit coupling lay 0 to 1.1 eV above the measured optical gap."}, "notes": ["The change that spin–orbit coupling makes to the gap is from HSE06 made self-consistent with it.", "Coordinates of k are in the reciprocal axes of the conventional cell."], "caution": "The crystal's structure or ground state is in some doubt; see the notes after the results.", "values": {"band_gap_eV": 2.9, "gap_type": "direct", "valence_top_at": "zone-boundary point k = (0.5, 0.5, 0)", "conduction_bottom_at": "zone-boundary point k = (0.5, 0.5, 0)", "least_direct_gap_eV": 2.9, "band_gap_with_spin_orbit_eV": 2.74, "least_direct_gap_with_spin_orbit_eV": 2.74}, "structure": {"cell": {"a": 11.513, "b": 7.424, "c": 10.921, "beta": 114.11}, "sites": [["K", "4e", 0, 0.4932, 0.25], ["Ce", "4a", 0, 0, 0], ["Cl", "4e", 0, 0.0509, 0.25], ["Cl", "8f", 0.1093, 0.3114, 1.0283], ["Cl", "8f", 0.2127, 0.16, 0.6247]], "relaxed_in": "r²SCAN+rVV10", "starting_structure": "a calculated one from the Alexandria database"}, "ground_state": {"method": "r²SCAN+rVV10", "program": "dft", "energy_above_hull_meV_per_atom": 53, "band_gap_eV": 1.65, "magnetic_order": "none"}, "notes_on_the_results": {"notes": ["The conduction bands are as low at Γ, to within 0.01 eV.", "The remaining notes are on the crystal's structure and ground state.", "The crystal's relaxation moved far from the starting structure."]}, "run_times": {"this_property": ["HSE06 single point with band energies, 2 runs (14 atoms): 2.0 min (15 k-points, bands at 5 k-points) and 3.3 min (30 k-points, bands at 4 k-points) on 16 vCPUs (AMD EPYC).", "r²SCAN+SOC single point with band energies (14 atoms, 18 k-points, with a search for the band edges over many further k-points): 12 s on 16 vCPUs (AMD EPYC).", "HSE06+SOC single point with band energies (14 atoms, 15 k-points, bands at 1 k-point): 2.7 min on 32 vCPUs (AMD EPYC).", "r²SCAN single point, 2 runs (14 atoms): 23 s (30 k-points) and 35 s (96 k-points) on 4 vCPUs (Intel Xeon).", "r²SCAN single point with band energies (14 atoms, 30 k-points, bands at 79 k-points): 3 s on one H100 GPU.", "r²SCAN single point with band energies, 2 runs (14 atoms, 30 k-points): 16 s (bands at 30 k-points) and 40 s (bands at 35 k-points) on 4 vCPUs.", "Together these used 3.0 vCPU-hours and 3 s of an H100."]}}